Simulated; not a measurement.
{"title": "Diffusion of Ni through HfN, by Hf vacancies", "series": ["Guests in HfN, on the Hf site", "Ni in conducting nitrides, on a metal's site"], "method": "Plane-wave PAW DFT in our DFT code, in a neutral periodic cell of the ideal crystal, of fixed size, at 0 K, with no zero-point energy or spin–orbit coupling. The learned potential PET-OMat-S 1.0 proposed starting structures, and gives none of the values. r²SCAN relaxed them with quicker settings: a 2×2×2 k-mesh, a smearing of 0.2 eV, coarser grids, larger cores for a host's late metals, and plane waves that fade out around 390 eV. r²SCAN's energies are single points at those structures, on a 6×6×6 mesh (interpolated from a coarser one) with that cutoff at 510 eV and a search for lower electronic and magnetic states, and are extrapolated from a smearing of 0.1 eV to none. PBEsol, RPBE and optB86b-vdW gave single points on the coarse mesh, with spin only where r²SCAN has moments and with those structures stretched to each one's own lattice, and take r²SCAN's correction for the mesh. HSE06 did likewise at r²SCAN's lattice, for r²SCAN's lowest form and highest saddle alone, though a hybrid on so coarse a mesh is unreliable in a conductor.", "search": "The potential found 6 forms and tried 45 paths between them. r²SCAN then made 8 relaxations, screened the saddles that could matter by single points, and made 6 climbing-image elastic bands, from bent starts. No saddle's vibrations were calculated. The search allows one vacancy, within 5.8 Å of the guest, and at most one host atom on a wrong site, so it leaves out clusters of vacancies. This is diffusion through the perfect lattice, while in a real film grain boundaries are often much faster.", "definitions": "The migration barrier is the highest saddle of the lowest path found on which the guest can travel without end, over the defect's lowest form. The pair has to travel as a whole, so the vacancy must also get round the guest, or leave it and come back. A binding energy is positive where the two attract. The activation energies are the highest saddle over the lone guest on its site, with and without the cost of making the vacancy, and hold at low temperature while few guests are paired. But where a vacancy costs less than the binding energy, most guests on these sites are paired in equilibrium, so the one with equilibrium vacancies counts from the pair, and equals the migration barrier. Clusters aren't allowed for. A guest that prefers another sort of site has to pay that difference too. A removed host atom goes to a reservoir at either of two limits. Each is where the host meets that pure element (hexagonal close-packed Hf; N₂ gas) or, if that comes first, where the other element's vacancies cost nothing. Each method has its own limits, which are named as in r²SCAN. These are outer bounds, which ignore antisites, the host's other compounds and any that the guest would form. A relaxation volume is by how much the defect would swell a free crystal, and directions are on the conventional cell's three axes.", "known_errors": "Against measurements, the main method's activation energies with equilibrium vacancies, taken at a pure element's chemical potential or midway between the two and not at these records' narrower limits, were 51% off on average (2.25 eV, and at worst 101% too high, for Mo in MoSi₂) for 10 cases in TiC, ZrC, NbC, NiAl, MoSi₂, TiSi₂, CoSi₂ and TiN, and 9 were too high. That misses our mark for the values. The other functionals erred alike. The cell's size and the search's limits explain a part. The rest, which wasn't tested, is probably that real samples are off stoichiometry, and diffuse by clusters of defects or along boundaries. So diffusion in a real film may be many decades faster. The barrier wasn't checked apart from the other terms. In tests, a final mesh 1.6 times as dense moved 9 barriers by 0.01 eV on average (0.4% of their size, and 0.03 eV at most), and 21 vacancies' formation energies by 0.03 eV on average (1.4% of their size, and 0.13 eV at most). Cells of twice the size moved 14 barriers by 0.09 eV on average (3.0% of their size, and 0.39 eV at most), and 12 vacancies' formation energies by 0.07 eV on average (2.3% of their size, and 0.29 eV at most). VASP in our DFT code's place moved 7 barriers by 0.01 eV on average (0.3% of their size, and 0.02 eV at most), and 4 vacancies' formation energies by 0.01 eV on average (0.3% of their size, and 0.02 eV at most). The search can miss a lower path or form. Of 53 routes that a test searched again, twice as hard and with other potentials, 4 ended with a saddle or a resting form over 0.1 eV lower, and 2 with one that much higher, by up to 23% of the barrier. Binding energies are less sure in proportion. The denser mesh moved 7 of them by 0.03 eV on average (9% of their size, and 0.06 eV at most), and the larger cells moved 10 by 0.04 eV (10%, and 0.14 eV at most).", "host": {"name": "HfN", "structure": "rock salt", "space_group": "Fm-3m (225)", "r²SCAN lattice constants, Å": [4.526, 4.526, 4.526], "r²SCAN bulk modulus, GPa": 282, "supercell": "128 sites, at least 12.8 Å from their images", "formation energy, eV per atom": {"r²SCAN": -1.88, "PBEsol": -1.88, "RPBE": -1.46, "optB86b-vdW": -1.88}, "r²SCAN mean Bader charges, e": {"Hf": 2.02, "N": -2.02}, "r²SCAN chemical potentials, in eV from the pure elements'": {"Hf-rich (where N vacancies cost nothing)": {"Hf": -0.43, "N": -3.33}, "N-rich (where Hf vacancies cost nothing)": {"Hf": -1.31, "N": -2.44}}}, "values": {"migration barrier, eV": {"r²SCAN": 2.87, "PBEsol": 2.92, "RPBE": 2.66, "optB86b-vdW": 2.86, "HSE06": 2.95}, "vacancy's formation energy, eV": {"against pure Hf": {"r²SCAN": 1.31, "PBEsol": 2.24, "RPBE": 1.14, "optB86b-vdW": 1.97}, "Hf-rich (where N vacancies cost nothing)": {"r²SCAN": 0.89, "PBEsol": 1.9, "RPBE": 0.77, "optB86b-vdW": 1.66}, "N-rich (where Hf vacancies cost nothing)": {"r²SCAN": 0.0, "PBEsol": 0.0, "RPBE": 0.0, "optB86b-vdW": 0.0}}, "activation energy with equilibrium vacancies, eV": {"Hf-rich (where N vacancies cost nothing)": {"r²SCAN": 3.79, "PBEsol": 4.82, "RPBE": 3.4, "optB86b-vdW": 4.52}, "N-rich (where Hf vacancies cost nothing)": {"r²SCAN": 2.91, "PBEsol": 2.93, "RPBE": 2.66, "optB86b-vdW": 2.87}}, "binding energy of the lowest pair, eV": {"r²SCAN": -0.03, "PBEsol": -0.01, "RPBE": 0.03, "optB86b-vdW": -0.01}, "activation energy at a fixed concentration of vacancies, eV": {"r²SCAN": 2.91, "PBEsol": 2.93, "RPBE": 2.64, "optB86b-vdW": 2.87}, "the path's highest hop that moves the guest": {"in which": "the guest moves 1.84 Å and an atom of Hf moves 1.72 Å", "its top over the lowest pair, eV": {"r²SCAN": 2.87, "PBEsol": 2.92, "RPBE": 2.66, "optB86b-vdW": 2.86, "HSE06": 2.95}}, "directions": "That barrier is for travel in all three dimensions.", "agreement": "r²SCAN, PBEsol, RPBE and optB86b-vdW put the migration barrier from 2.66 to 2.92 eV, a spread of 9% of r²SCAN's value."}, "rates": {"about": "Each is log₁₀ of a rate in s⁻¹, as ν exp(−E/kT) with that functional's energy. ν is 4.4 THz, the frequency in a sine-shaped well of the limiting hop's r²SCAN height, length and mass. That leaves out the entropy and the number of equivalent hops, which can add two or more decades, and an error of 0.1 eV is 0.75 decades at 400 °C.", "one pair's passages over the highest saddle": {"100 °C": {"r²SCAN": -26.2, "PBEsol": -26.8, "RPBE": -23.3, "optB86b-vdW": -26.0}, "400 °C": {"r²SCAN": -8.9, "PBEsol": -9.2, "RPBE": -7.3, "optB86b-vdW": -8.8}, "800 °C": {"r²SCAN": -0.9, "PBEsol": -1.1, "RPBE": 0.1, "optB86b-vdW": -0.8}}}, "the lowest form, in r²SCAN": {"form": "The guest lies off the sites, 1.13 Å from the nearest. Empty sites: Hf (1.1 Å from the guest), Hf (2.1 Å from the guest).", "guest's nearest atoms' distances, Å": {"N": [1.85, 1.85]}, "guest's Bader charge, e": 0.3, "guest's Bader volume, Å³": 13.0, "guest's moment, μB": 0.0, "relaxation volume, Å³": -1.4, "atoms around the guest (x y z from it, Å)": "N -0.01 -0.93 1.60; N -0.01 1.60 -0.93; N 2.34 -0.82 -0.82; N -2.35 -0.82 -0.82; Hf 2.17 -0.74 1.43; Hf 2.17 1.43 -0.74; Hf -2.18 -0.74 1.43; Hf -2.18 1.43 -0.74; N 2.36 1.49 1.48; N -2.38 1.48 1.48; N -0.01 -3.15 -0.81; N -0.01 -0.81 -3.15; Hf -0.01 -3.08 1.40; Hf -0.01 1.41 -3.08"}, "the highest saddle, in r²SCAN": {"on a hop in which": "the guest moves 1.84 Å and an atom of Hf moves 1.72 Å", "guest's nearest atoms' distances, Å": {"N": [1.96, 1.99, 2.03], "Hf": [2.55]}, "guest's Bader charge, e": 0.23, "guest's Bader volume, Å³": 11.2, "guest's moment, μB": 0.0, "relaxation volume, Å³": 2.1, "atoms around the guest (x y z from it, Å)": "N 1.86 -0.38 0.52; N -0.55 -0.37 -1.87; N -0.67 1.83 0.56; Hf 1.77 -0.36 -1.80; Hf 1.67 1.88 0.55; Hf -0.52 1.88 -1.78; N -0.52 -2.70 0.51; Hf -1.86 0.27 2.13; N -2.88 -0.34 0.42; N -0.30 -0.58 2.99; Hf 1.70 -2.59 0.49; Hf -0.51 -2.58 -1.72; N 1.76 1.91 -1.78; Hf 1.76 -0.33 2.74; Hf -2.77 -0.37 -1.78"}, "path": {"about": "Energies here are r²SCAN's with the quicker settings, over form A, which is the lowest with the final ones. These hops can be repeated without end, and each round advances the guest by 1.6 Å along [1 0 -1] on average.", "forms": {"A": {"energy, eV": 0.0, "form": "The guest lies off the sites, 1.13 Å from the nearest. Empty sites: Hf (1.1 Å from the guest), Hf (2.1 Å from the guest)."}, "B": {"energy, eV": 2.55, "form": "The guest lies off the sites, 0.83 Å from the nearest. Empty or shared sites: Hf (0.8 Å from the guest), Hf (3.9 Å from the guest), Hf (3.9 Å from the guest). An atom of Hf (2.7 Å from the guest) lies off the sites, 1.96 Å from an atom of N."}}, "hops": [{"from": "A", "to": "B", "in which": "the guest moves 1.84 Å and an atom of Hf moves 1.72 Å", "top, eV": 2.9}, {"from": "B", "to": "A", "in which": "the guest moves 1.84 Å and an atom of Hf moves 1.72 Å", "top, eV": 2.9}, {"from": "A", "to": "A", "in which": "the guest moves 0.94 Å", "top, eV": 0.08}]}, "run_times": ["r²SCAN relaxation of the perfect supercell, in our DFT code (128 atoms): 129 s on 16 vCPUs (AMD EPYC).", "r²SCAN single points at the full cutoff, on the fine mesh with a search for lower electronic states, and on the coarse mesh, in our DFT code (128 atoms): 49 s on one H100.", "single points in PBEsol, RPBE, optB86b-vdW, in our DFT code, 4 runs (127 to 128 atoms): 206 to 1,472 s each on 8 vCPUs (AMD EPYC).", "relaxations of a reference crystal or molecule in each functional, in our DFT code, 8 runs (1 to 2 atoms): 7 to 22 s each on 8 vCPUs (AMD EPYC).", "a search for forms and paths with the learned potential PET-OMat-S 1.0, which only proposes structures (127 atoms): 1,793 s on 8 vCPUs (AMD EPYC).", "a stretch of the search for the lowest path, which is many r²SCAN relaxations and elastic bands, in our DFT code, 3 runs (127 atoms): 138 to 4,466 s each on 16 vCPUs (AMD EPYC).", "r²SCAN single points at the full cutoff, on the fine mesh with a search for lower electronic states, and on the coarse mesh, in our DFT code, 5 runs (127 to 128 atoms): 778 to 1,295 s each on 32 vCPUs (AMD EPYC, Intel Xeon).", "single points in HSE06, in our DFT code (127 atoms): 94 s on one H200.", "a search for single sites' forms with the learned potential PET-OMat-S 1.0, which only proposes structures, 2 runs (127 to 128 atoms): 120 to 274 s each on 4 vCPUs (AMD EPYC, Intel Xeon).", "r²SCAN relaxations of one site, in our DFT code, 2 runs (127 to 128 atoms): 121 to 593 s each on 8 vCPUs (AMD EPYC)."]}